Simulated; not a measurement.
{"formula": "Ca6GaN5", "space_group": "P6_3/mcm", "property": "lattice thermal conductivity", "of": {"temperature_K": 300}, "method": {"name": "the phonons' Boltzmann equation with three-phonon, four-phonon and isotope scattering, and wave-like tunnelling between branches, on forces from r²SCAN", "program": "The DFT code, phono3py 4.13 and FourPhonon 1.3, with our own scripts for the force constants", "known_error": "In our test of r²SCAN near 300 K on 44 crystals that are bonded in three dimensions, it lay typically 13% above single crystals' measured values and 50% above polycrystals', and one in ten was off by a factor of 2."}, "notes": ["The crystal is taken as perfectly ordered, and any mixing of its elements on one kind of site, as in a solid solution, would usually lower the conductivity, and greatly if their masses differ widely.", "The conductivity is a mean over directions, for the perfect lattice as it is at 0 K, whether or not that survives to this temperature.", "The force constants were fitted to the forces in 46 randomly displaced supercells, with Born charges found by perturbation theory with r²SCAN.", "The strongest bonds set the cubic forces' share, which says little of a loosely held atom.", "The carriers' medians are weighted by the heat that each mode carries, and that of the free path needn't be the product of the other two. These medians follow whichever modes still carry the heat, so more scattering can raise them.", "Branches are counted from the lowest at each wavevector.", "The phonons' mesh has 245 wavevectors, and a listed mode's share of the heat is that of all its equivalent wavevectors together. The modes nearest Γ also stand for the longer waves that the mesh misses, so their shares, and those of the lowest frequencies, depend on the mesh. The four-phonon rates are sampled at random, so the lifetime and share of a mode that is scattered mostly that way can be far off.", "Tunnelling between branches is in the conductivity, and is left out of the shares of the heat and of the medians.", "The grains' walls are taken to scatter every phonon. The values by axis within one grain have the bulk crystal's tunnelling.", "An element's sites are numbered in the order in which the structure lists them.", "Wavevectors q are in the reciprocal axes of the conventional cell."], "caution": "Some of these results are doubtful; see the notes after them.", "structure": {"cell": {"a": 6.287, "c": 12.131}, "sites": [["Ca", "12k", 0.4099, 0, 0.1228], ["Ga", "2a", 0, 0, 0.25], ["N", "4d", "1/3", "2/3", 0], ["N", "6g", 0.7036, 0, 0.25]], "relaxed_in": "r²SCAN", "starting_structure": "a calculated one from the Materials Project"}, "values": {"conductivity_W_per_m_K": 3.6, "conductivity_by_axis_W_per_m_K": {"a": 3.4, "b": 3.4, "c": 4.2}, "isotopically_pure_conductivity_W_per_m_K": 3.7, "conductivity_in_100_nm_grains_W_per_m_K": 3.1, "conductivity_by_axis_within_one_100_nm_grain_W_per_m_K": {"a": 3.0, "b": 3.0, "c": 3.3}, "frequency_below_which_heat_is_carried_in_100_nm_grains_cm-1": {"50%": 94, "90%": 231}, "percent_of_heat_by_the_lowest_three_branches_in_100_nm_grains": 39, "lattice_thermal_diffusivity_mm2_per_s": 1.8, "isochoric_heat_capacity_MJ_per_m3_K": 2.0, "heat_carriers": {"median_free_path_nm": 10, "median_speed_km_per_s": 3.8, "median_lifetime_ps": 2.5, "percent_of_heat_capacity_that_carries_half_the_heat": 2.1}, "frequency_below_which_heat_is_carried_cm-1": {"50%": 80, "90%": 218}, "percent_of_heat_by_frequency_cm-1": {"0 to 50": 26, "50 to 100": 32, "100 to 150": 21, "150 to 200": 9, "200 to 250": 6, "250 to 300": 3, "over 300": 4}, "percent_of_heat_by_branch": {"1": 16, "2": 14, "3": 15, "4": 11, "5": 5, "6": 5, "7 to 72": 35}, "modes_that_carry_the_most_heat": [{"branch": 3, "at": "q = (0, 0, 1/5)", "equivalent_wavevectors": 2, "frequency_cm-1": 40, "speed_km_per_s": 7.2, "lifetime_ps": 38, "percent_of_heat": 6.4}, {"branch": 4, "at": "q = (1/7, 0, 0)", "equivalent_wavevectors": 6, "frequency_cm-1": 62, "speed_km_per_s": 6.8, "lifetime_ps": 5.1, "percent_of_heat": 4.1}, {"branch": 2, "at": "q = (1/7, 0, 0)", "equivalent_wavevectors": 6, "frequency_cm-1": 35, "speed_km_per_s": 4.0, "lifetime_ps": 15, "percent_of_heat": 3.8}, {"branch": 2, "at": "q = (1/7, 0, 1/5)", "equivalent_wavevectors": 12, "frequency_cm-1": 41, "speed_km_per_s": 5.5, "lifetime_ps": 4.8, "percent_of_heat": 3.7}, {"branch": 4, "at": "q = (1/7, 0, 1/5)", "equivalent_wavevectors": 12, "frequency_cm-1": 63, "speed_km_per_s": 5.8, "lifetime_ps": 3.9, "percent_of_heat": 3.6}, {"branch": 3, "at": "q = (1/7, 0, 2/5)", "equivalent_wavevectors": 12, "frequency_cm-1": 59, "speed_km_per_s": 4.8, "lifetime_ps": 6.3, "percent_of_heat": 2.9}, {"branch": 1, "at": "q = (1/7, 0, 1/5)", "equivalent_wavevectors": 12, "frequency_cm-1": 37, "speed_km_per_s": 3.8, "lifetime_ps": 6.5, "percent_of_heat": 2.7}, {"branch": 1, "at": "q = (1/7, 1/7, 1/5)", "equivalent_wavevectors": 12, "frequency_cm-1": 47, "speed_km_per_s": 5.0, "lifetime_ps": 3.2, "percent_of_heat": 1.6}], "heat_capacity_weighted_anharmonic_linewidth_percent_of_frequency": 3.2, "cubic_forces_at_classical_thermal_displacements_percent_of_harmonic": 17, "four_phonon_percent_of_heat_carrying_phonons_scattering": 15, "tunnelling_percent_of_conductivity": 15}, "ground_state": {"method": "r²SCAN", "program": "dft", "energy_above_hull_meV_per_atom": 0, "magnetic_order": "none"}, "notes_on_the_results": {"notes": ["The conductivity would be 19% higher without four-phonon scattering, and 2% lower in the relaxation-time approximation.", "Our own correction for the longest sound waves, which phono3py's mesh samples poorly, gives 8% of the conductivity.", "Tunnelling isn't calculated again for the mean values without four-phonon scattering, with one isotope of each element and in grains, but is held at 0.56 W/(m K).", "By the fitted force constants, the lowest optical mode at Γ is 54 cm⁻¹, moving the atoms mostly perpendicular to c, with 84% of its kinetic energy on Ca and 16% on N; and the lowest mode of the waves that double the cell, at M, is 9 cm⁻¹, with 77% of its kinetic energy on Ca and 23% on N (15% on N2). Under 40 cm⁻¹ the fit can be off by tens of cm⁻¹, and can hide a weak instability.", "In its harmonic spectrum, by frozen waves, a mode at Γ or on the zone's boundary is too soft, beside the calculation's noise, to be sure of its frequency or that it's real.", "The remaining notes are on the crystal's structure and ground state.", "At its size, the gap in r²SCAN is typically 20 to 40% too narrow, by our tests, and can be under half the real one."]}, "run_times": {"this_property": ["Drawing of randomly displaced supercells: 2 s on 4 vCPUs (Intel Xeon).", "r²SCAN single point, 50 runs: from 15 s (72 atoms, 6 k-points) to 85 s (120 atoms, 3 k-points) on 16 vCPUs, summing to 25 min.", "r²SCAN DFPT permittivity and Born charges with their ground state (24 atoms, 75 k-points, further k-points of its own for the field's response): 40 s on 16 vCPUs (AMD EPYC).", "phono3py and FourPhonon, phonon Boltzmann transport with three-phonon scattering and randomly sampled four-phonon processes, after a fit of force constants to given forces (24 atoms, 245 three-phonon q-points): 4.2 min on 16 vCPUs (AMD EPYC).", "Together these used 7.9 vCPU-hours."]}}